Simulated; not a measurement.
{"formula": "Sr3Ag2Au3", "space_group": "Cmcm", "property": "Bader charges", "method": {"name": "r²SCAN, with Bader's analysis of the density", "program": "our DFT code", "known_error": "In our tests on over 100 crystals, our DFT code's and VASP's mean charges of an element differed by 0.01 e in the median, and by about 0.3 e at most, in perchlorates, where our DFT code's match a calculation with all the electrons."}, "notes": ["Sites are numbered by element in the order of the structure's list, and are given only where an element's atoms differ by 0.05 e or more.", "A Bader charge is not an oxidation state: in a salt it's usually smaller, and in an alloy it also counts how the atoms share the space.", "Our own script averages the atoms' charges, and gives any maximum of the density on a bond between two like atoms of a non-metal or metalloid to those atoms.", "Electrons between the atoms, as in an electride, count as an atom's unless the density has a maximum there.", "The values leave out spin–orbit coupling."], "structure": {"cell": {"a": 4.678, "b": 11.422, "c": 15.757}, "sites": [["Sr", "4c", 0, 0.1319, 0.25], ["Sr", "8f", 0, 0.4098, 0.1023], ["Ag", "8f", 0, 0.2898, 0.6006], ["Au", "4c", 0, 0.8451, 0.25], ["Au", "8f", 0, 0.1088, 0.0423]], "relaxed_in": "r²SCAN", "starting_structure": "a calculated one from the Alexandria database"}, "values": {"mean_charges_e": {"Sr": 1.39, "Ag": -0.45, "Au": -1.09}, "charges_of_unlike_sites_e": {"Au1": -1.42, "Au2": -0.93}, "mean_basin_volumes_Å3": {"Sr": 20.4, "Ag": 25.6, "Au": 32.7}}, "ground_state": {"method": "r²SCAN", "program": "our DFT code", "energy_above_hull_meV_per_atom": 18, "magnetic_order": "none"}, "run_times": {"this_property": ["Our DFT code, r²SCAN single point with Bader charges (16 atoms, 288 k-points): 26 s on 16 vCPUs (AMD EPYC)."]}}